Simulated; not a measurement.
{"formula": "SrSO4", "space_group": "Pnma", "property": "the electronic and static permittivities, Born charges and optical vibrations at Γ", "method": {"name": "the dielectric response, starting from the crystal as relaxed in PBE0", "program": "our DFT code", "run_in": "PBE0", "as_run": ["Our DFT code calculated the response to a field and the vibrations at Γ by perturbation theory in PBE0, for the relaxed crystal. The force constants come from a coarser k-mesh than usual, and are corrected by the change that r²SCAN shows between the two."], "by_quantity": ["birefringence: PBE0, of the electrons alone, at long wavelengths; in size", "refractive index: PBE0, of the electrons alone, at long wavelengths"], "in_general": "Perturbation theory gives the electronic permittivity and, except in most magnets, the Born charges. Where it can't take the ground state's functional, another stands in. Harmonic vibrations give the ions' part. Against measurements, r²SCAN's electronic permittivity was typically 5% off (HSE06's 2%), at worst 31% high or 66% low, and the top frequency 3%. Across 120 crystals, r²SCAN's static permittivity was typically 4% off below 20, and 21% above. Our DFT code gives the electrons' response and force constants. A repeat uses VASP. Our own scripts take slopes where runs give only forces or Berry phases, impose symmetry and sum rules, find the modes, and apply Gonze and Lee's formulas."}, "notes": ["Our DFT code calculated the response to a field and the vibrations at Γ by perturbation theory in PBE0, for the relaxed crystal. The force constants come from a coarser k-mesh than usual, and are corrected by the change that r²SCAN shows between the two."], "caution": "Some of these results are doubtful; see the notes after them.", "values": {"electronic_permittivity": 2.58, "static_permittivity": null, "refractive_index": 1.608, "birefringence": 0.009, "lowest_optical_vibration_at_Γ_in_cm⁻¹": -33, "highest_vibration_at_Γ_without_the_longitudinal_shift_in_cm⁻¹": 1272, "highest_vibration_at_Γ_with_the_longitudinal_shift_in_cm⁻¹": 1291}, "structure": {"cell": {"a": 8.37, "b": 5.409, "c": 6.901}, "sites": [["Sr", "4c", 0.1844, 0.25, 0.1572], ["S", "4c", 0.0613, 0.25, 0.683], ["O", "4c", 0.1918, 0.25, 0.5406], ["O", "4c", 0.4045, 0.25, 0.909], ["O", "8d", 0.0768, 0.0279, 0.8081]], "relaxed_in": "PBE0", "starting_structure": "a measured one from the Crystallography Open Database"}, "notes_on_the_results": {"notes": ["Electronic permittivity ε∞, with the ions held: 2.60 along a, 2.57 along b and 2.58 along c, with a mean of 2.58. Well below the gap and above the vibrations, the mean gives a refractive index of 1.608, and the birefringence is 0.009.", "Born charges in e, as means over directions: Sr +2.62 (principal values +2.42, +2.53 and +2.91), S +3.51, O1 −1.50 (principal values −2.21, −1.17 and −1.11), O2 −1.50 (principal values −2.44, −1.05 and −1.00), O3 −1.57 (principal values −2.27, −1.26 and −1.18).", "The static permittivity is too unsure to count as a result. A vibration at Γ is imaginary, at 33i cm⁻¹, so in PBE0 the crystal would distort, unless zero-point motion or heat holds it. The ions' response holds only at a minimum. Moving the atoms along the vibration at 33i cm⁻¹ would lower the space group to P2_1/c. As calculated, the static permittivity would be 8.35 along a, 57.7 along b and 9.59 along c, with a mean of 25.2.", "Optical vibrations at Γ, without the longitudinal shift, run from 33i to 1272 cm⁻¹, and number 69. The lowest one's kinetic energy is 60% Sr and 40% O, and the highest one's 55% O and 44% S. With the field that a long polar wave brings, the highest frequency in any direction is 1291 cm⁻¹.", "By site, the lowest vibration's kinetic energy is 60% Sr, 18% O2 and 16% O3."], "on_the_method": {"caveats": ["The static permittivity is too unsure to count as a result. A vibration at Γ is imaginary, at 33i cm⁻¹, so in PBE0 the crystal would distort, unless zero-point motion or heat holds it."]}}, "run_times": {"this_calculation": ["Our DFT code, PBE0 DFPT Γ-point phonons with their ground state (24 atoms, 12 k-points): 26 min on 16 vCPUs (Intel Xeon).", "Our DFT code, r²SCAN DFPT Γ-point phonons with their ground state, 2 runs (24 atoms): 3.1 min (12 k-points) and 6.5 min (36 k-points) on 16 vCPUs (AMD EPYC).", "Our DFT code, PBE0 single point (24 atoms, 12 k-points): 65 s on 16 vCPUs (AMD EPYC).", "Our DFT code, PBE0 DFPT permittivity and Born charges with their ground state (24 atoms, 12 k-points): 6.8 min on 16 vCPUs (AMD EPYC).", "Together these used 12 vCPU-hours."]}}